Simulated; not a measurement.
{"film": "amorphous In–Ga oxide (In:Ga = 1:1)", "defect": "one added H", "method": "Plane-wave PAW DFT in VASP 6.6.1, with the potentials In_d, Ga_d_GW, Zn, O and H, at 450 eV, in a periodic amorphous cell of about 72 metal atoms, made self-consistent at the one k-point (¼, ¼, ¼). Each run begins with a rough one in PBEsol, which in a charged cell gives a BRMIX warning, as it starts from neutral atoms. Every run is a single point at a structure that r²SCAN relaxed in our DFT code, in a cell that a learned potential had quenched. A defect's structure is a minimum from a search about one site. It needn't be the lowest there, nor its charge the stable one. The cell has one defect for about 100 O, and a uniform background cancels any charge. Its O are matched to the perfect film's by the least movement, which also names any vacant site, and a distance from the defect is from the nearest of that site and its H. The O K edge is the absorption of X-rays by one O's 1s electron, in the dipole approximation, as the mean of three polarisations. The cell is made self-consistent, without spin, with a whole 1s electron or half of one taken from that O and from the cell, in the meta-GGA r²SCAN or LAK. With that density held, the empty levels are found at four special k-points. A line's energy is its level, plus the cost in total energy of the whole hole in the same functional, plus one constant for each method, which puts crystalline ZnO's highest peak at 537.6 eV, the median of seven published spectra, which span 1.1 eV. Lines are Gaussians, 1 eV wide at half height, and there are no vibrations or excitations of a second electron. Everything is for 528 to 548 eV. The edge is where the cross-section first reaches 0.25 Mb, the mean energy is weighted by it, and a peak is a maximum that stands out by 3% of the highest. An initial-state shift is the depth of r²SCAN's 1s level with no hole, less the mean in the perfect cell. For that, the levels of the half of the atoms that lie furthest from the defect are aligned with the perfect cell's. The O is the hydroxyl's, or at a vacancy the one within 4 Å whose level the vacancy changes most, up or down. It's compared with the O at the same site of the perfect film. A film's spectrum would be the mean over all its O. The initial-state shifts aren't corrected for the charged defect's periodic images or background. In, Ga and Zn count as bonded to O within 2.65, 2.35 and 2.5 Å, and to H within 2.45, 2.2 and 2.25, and H to O within 1.3.", "film's_making": "The film is modelled by 8 cubic, periodic and stoichiometric cells of 180 atoms, with no surface and no hydrogen of their own. A learned potential cooled each from a melt, at 10 K/ps from 1,900 to 700 K, at no pressure. r²SCAN relaxed the cells to zero pressure, though a cube keeps a shear stress of about 1 GPa, and aged them: it put a vacancy (neutral, and +2) or a proton at each O, or a hydride beside each metal atom, relaxed, undid that and relaxed again, and kept any form that was over 0.04 eV lower with no O–O or metal–metal bond. A wider search can still find lower ones. A sputtered or ALD film isn't made so, and its structure may differ.", "known_errors": "At three sites in r²SCAN with a whole hole, a 3×3×3 mesh in place of the four k-points changed the cross-section by 1% on average, and moved the edge and peaks by at most 0.1 eV, though a faint peak can come or go. No larger cell was tried, and no second code has repeated a spectrum.", "lab_check": "Six measured peaks of crystalline β-Ga₂O₃, In₂O₃ and Mg(OH)₂ were compared with our nearest ones. On the scale that we had fixed beforehand, from the highest peaks of ZnO and MgO, r²SCAN's with a whole hole were 1.0 eV off on average, or 30% of the peaks' spacing, which misses our bar of 15%. That matched different peaks of MgO, so after seeing the spectra we set the scale here on ZnO alone. On it the miss is 0.5 eV (15%) with a whole hole in either functional, which is no fresh test. Half a hole does as well on the oxides, but gives no separate first peak in the hydroxide. The heights weren't checked, and we found no measured spectrum of a film like these or of a defect.", "series": "O K edges: added H atoms in amorphous In–Ga oxide (In:Ga = 1:1)", "cell": {"name": "cell 5, site 122", "atoms_with_no_defect": "In36 Ga36 O108", "side_Å": 13.21, "film's_density_g/cm³": 6.02}, "charge": "+1", "hydrogen_is": "a hydroxyl", "atoms_within_4_Å_of_the_defect_or_described_below,_by_their_numbers_in_this_cell,_xyz_in_Å": "H 180: 0.00 0.00 0.00; O 86: -0.96 -0.16 -0.04; O 174: 1.51 1.16 0.66; O 80: 0.47 0.88 -2.16; O 126: 1.92 -1.24 -1.09; In 11: -1.50 1.32 -1.55; Ga 66: -1.63 -1.78 -1.19; In 18: -1.81 0.34 2.02; In 21: 2.40 0.83 -1.21; Ga 47: 0.43 2.68 0.92; O 76: -1.00 -1.49 2.39; Ga 54: 1.91 0.45 2.28; O 179: -0.13 1.71 2.48; O 82: -0.94 2.90 -0.27; O 122: -0.36 -3.02 -0.36; In 32: 1.59 -2.61 0.48; O 112: 2.82 -1.09 1.48; O 141: -2.43 -0.52 -2.33; O 81: -2.99 -1.71 0.09; Ga 42: 1.91 -1.81 -2.80; O 78: 2.17 2.97 -1.22; O 156: -3.01 1.95 1.57; O 109: 1.43 -0.68 3.64", "O": "atom 86", "is": "a hydroxyl's O", "neighbours_(and_how_many_O_each_metal_has)": "Ga at 2.10 Å (5 O), In at 2.19 Å (6 O), In at 2.28 Å (6 O); H at 0.975 Å", "from_the_defect_Å": 0.98, "in_the_perfect_film": "Ga at 1.91 Å (5 O), In at 2.09 Å (6 O), In at 2.11 Å (5 O)", "moved_from_there_Å": 0.17, "initial-state_shift_in_r²SCAN_eV": 0.68, "of_which_the_change_from_the_perfect_film_eV": 1.53, "absorption_in_the_perfect_film": {"cross-section_in_Mb_at_every_0.5_eV_from_528_eV": {"r²SCAN, whole hole": "0.00 0.00 0.00 0.00 0.01 0.04 0.10 0.23 0.48 0.87 1.09 0.95 0.70 0.50 0.46 0.47 0.47 0.54 0.61 0.61 0.63 0.70 0.76 0.85 0.91 0.84 0.71 0.56 0.48 0.46 0.44 0.40 0.35 0.33 0.34 0.34 0.33 0.33 0.33 0.34 0.35", "r²SCAN, half a hole": "0.00 0.00 0.00 0.01 0.04 0.07 0.13 0.23 0.44 0.77 1.04 1.04 0.88 0.67 0.57 0.53 0.55 0.61 0.63 0.65 0.72 0.74 0.76 0.87 1.00 1.07 0.96 0.79 0.71 0.65 0.59 0.51 0.45 0.42 0.41 0.40 0.38 0.37 0.38 0.40 0.39", "LAK, whole hole": "0.00 0.00 0.00 0.00 0.02 0.04 0.11 0.24 0.51 0.89 1.03 0.87 0.66 0.50 0.45 0.45 0.47 0.53 0.58 0.58 0.60 0.67 0.74 0.81 0.88 0.82 0.70 0.56 0.48 0.45 0.42 0.38 0.34 0.33 0.34 0.33 0.32 0.33 0.33 0.34 0.34"}, "peaks_in_eV_(and_Mb)": {"r²SCAN, whole hole": "533.0 (1.09), 539.9 (0.91)", "r²SCAN, half a hole": "533.2 (1.07), 540.5 (1.07)", "LAK, whole hole": "532.9 (1.03), 540.0 (0.88)"}, "edge_eV": {"r²SCAN, whole hole": 531.57, "r²SCAN, half a hole": 531.56, "LAK, whole hole": 531.53}, "mean_energy_eV": {"r²SCAN, whole hole": 538.62, "r²SCAN, half a hole": 538.88, "LAK, whole hole": 538.63}}, "absorption_with_the_defect": {"cross-section_in_Mb_at_every_0.5_eV_from_528_eV": {"r²SCAN, whole hole": "0.00 0.00 0.00 0.00 0.00 0.00 0.00 0.00 0.00 0.02 0.06 0.15 0.35 0.73 1.07 1.12 1.18 1.17 0.97 0.97 0.93 0.82 0.82 0.82 0.78 0.74 0.66 0.63 0.63 0.63 0.61 0.51 0.42 0.41 0.40 0.35 0.28 0.25 0.26 0.32 0.35", "r²SCAN, half a hole": "0.00 0.00 0.00 0.00 0.00 0.00 0.00 0.00 0.02 0.04 0.08 0.15 0.31 0.62 0.92 0.91 0.78 0.68 0.68 0.82 0.94 0.99 1.11 1.20 1.20 1.04 0.84 0.79 0.85 0.89 0.81 0.67 0.59 0.57 0.53 0.44 0.36 0.31 0.35 0.39 0.39", "LAK, whole hole": "0.00 0.00 0.00 0.00 0.00 0.00 0.00 0.00 0.00 0.02 0.05 0.13 0.32 0.69 1.05 1.16 1.27 1.26 0.97 0.90 0.91 0.77 0.74 0.74 0.71 0.69 0.65 0.63 0.62 0.62 0.61 0.55 0.44 0.41 0.40 0.36 0.29 0.25 0.26 0.31 0.34"}, "peaks_in_eV_(and_Mb)": {"r²SCAN, whole hole": "536.2 (1.21)", "r²SCAN, half a hole": "535.2 (0.95), 539.8 (1.22), 542.5 (0.89)", "LAK, whole hole": "536.2 (1.31)"}, "edge_eV": {"r²SCAN, whole hole": 533.8, "r²SCAN, half a hole": 533.86, "LAK, whole hole": 533.86}, "mean_energy_eV": {"r²SCAN, whole hole": 539.4, "r²SCAN, half a hole": 540.09, "LAK, whole hole": 539.4}}, "change_from_the_perfect_film_eV": {"edge": {"r²SCAN, whole hole": 2.23, "r²SCAN, half a hole": 2.3, "LAK, whole hole": 2.33}, "mean energy": {"r²SCAN, whole hole": 0.77, "r²SCAN, half a hole": 1.2, "LAK, whole hole": 0.78}}, "run_times": ["r²SCAN ground state, with core levels and field gradients, in VASP, 2 runs (180 to 181 atoms): 792 to 824 s each on 16 vCPUs (AMD EPYC, Intel Xeon).", "r²SCAN single point with a core hole, and its absorption at that density, in VASP, 2 runs (180 to 181 atoms): 1,958 to 3,808 s each on 16 vCPUs (AMD EPYC).", "r²SCAN single point with half a core hole, and its absorption at that density, in VASP, 2 runs (180 to 181 atoms): 1,635 to 2,607 s each on 16 vCPUs (AMD EPYC).", "LAK single point with a core hole, and its absorption at that density, in VASP, 2 runs (180 to 181 atoms): 2,062 to 3,646 s each on 16 vCPUs (AMD EPYC).", "LAK ground state, with core levels and field gradients, in VASP, 2 runs (180 to 181 atoms): 625 to 735 s each on 16 vCPUs (AMD EPYC, Intel Xeon)."]}